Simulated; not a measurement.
{"formula": "W2Si", "space_group": "Fddd", "property": "electric field gradients and quadrupole couplings", "method": {"name": "r²SCAN", "program": "dft", "known_error": "In our tests on 74 crystals, 83 quadrupole couplings of various elements lay typically 10% from the measured ones, and within 25% four times in five, though small ones can be far off."}, "notes": ["The gradients are for atoms at rest. Vzz is the tensor's principal value of largest size. A site's number counts its element's sites in the structure's order.", "Spin–orbit coupling is left out, which can move the gradients at and beside W. In our tests it moved some heavy elements' by next to nothing, and Bi's in Bi₂Se₃ by over half.", "We haven't compared a gradient at W1 and W2 with measurement, so the known error doesn't cover it."], "caution": "Some of these results are doubtful; see the notes after them.", "structure": {"origin_choice": 2, "cell": {"a": 4.86, "b": 8.455, "c": 16.826}, "sites": [["W", "16f", 0.125, 0.2962, 0.125], ["W", "16g", 0.125, 0.125, 0.5453], ["Si", "16g", 0.125, 0.125, 0.001]], "relaxed_in": "r²SCAN", "starting_structure": "a calculated one from the Open Quantum Materials Database"}, "values": {"sites": {"W1": {"Vzz_1e21_V_per_m2": 16.4, "asymmetry": 0.48}, "W2": {"Vzz_1e21_V_per_m2": -15.7, "asymmetry": 0.63}, "Si": {"Vzz_1e21_V_per_m2": 3.28, "asymmetry": 0.01, "Vzz_axis": "towards a neighbouring Si"}}}, "ground_state": {"method": "r²SCAN", "program": "dft", "energy_above_hull_meV_per_atom": 0, "magnetic_order": "none"}, "notes_on_the_results": {"notes": ["Among the atoms of Si, Vzz lies along 2 different directions.", "By Löwdin's projections, Si's p orbital along the axis of Vzz holds 0.85 electrons, and the two across it 1.06 each on average. These counts move charge from anions to cations, so they compare only between sites with like neighbours, and to about 0.03 electron. In our tests such counts followed large changes of a gradient, but not always those of about 10%.", "At W1 and W2, a coarser mesh of k-points may change the gradient by up to a quarter, or by 0.04 × 10²¹ V/m² where it is small."]}, "run_times": {"this_property": ["r²SCAN single point with electric field gradients (12 atoms, 1,296 k-points): 11 s on 16 vCPUs (AMD EPYC).", "r²SCAN single point with electric field gradients (12 atoms, 480 k-points): 15 s on 4 vCPUs (AMD EPYC).", "r²SCAN single point (12 atoms, 480 k-points): 69 s on 4 vCPUs (Intel Xeon).", "Together these used 8.5 vCPU-minutes."]}}